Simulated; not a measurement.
{"property": "the formation energy and dipole of a step, from a vicinal face", "crystal": "NiSi₂, in the fluorite structure", "terrace": "(111)", "step": "the open step along [11-2]", "vicinal_face": "(021)", "PBEsol_sizes_ang": {"terraces' width": 3.81, "step's period": 6.6, "step's height": 3.11}, "series": ["The open step along [11-2] on NiSi₂(111), by the terraces' width", "The open step along [11-2] between (111) terraces, on the (021) faces of fluorite crystals, by the crystal"], "method": "Plane-wave PAW DFT in VASP 6.6.1, in r²SCAN+rVV10, PBEsol, RPBE and LDA, with the datasets Si and Ni (made for PBE), a cutoff of 400 eV and 0.3 eV of first-order Methfessel–Paxton smearing, from which the energies are extrapolated to none. In rVV10, b is 11.95. PBEsol relaxed the atoms, keeping their symmetry, until no force passed 0.008 eV/Å, with rough real-space projectors and 24 k-points in the whole zone. Each method's energy is a single point on that structure, stretched to the method's own bulk lattice, on 132 k-points in PBEsol and as dense a mesh in the others. Each slab's energy includes a small correction for the truncation of its Ewald sum. The runs have no spin. There is no spin–orbit, zero-point or thermal term. No reconstruction was tried, though some real faces and edges have one.", "definitions": "A vicinal face is a regular staircase of terraces and steps, each one layer high. The step's energy is the face's energy less that of its terraces, for each period or length of step, so it includes the steps' interaction at this spacing. The terraces' part is read from a straight line through the energies of relaxed flat slabs of 3 to 8 layers, whose single points have 841 k-points, at as many Ni atoms for the area projected on the terrace. That fit, and the mean that gives the terrace's work function, weight the thicker slabs more. A layer is the three atomic planes Si–Ni–Si, and the terrace ends in a whole one. The edge can end at different rows of atoms, and 3 such endings are given, from the lowest in PBEsol up. Each is the one that lacks fewest neighbours for its composition, of those in which each of the layer's planes ends in a whole row. Compositions that are off by 1.5 atoms or more in each period weren't tried, nor edges with a singly bonded atom. No edge with partly filled rows or swapped atoms was tried. An edge with more or less Si has an energy that depends on the chemical potentials. It's given midway between the limits that the pure elements set at 0 K, and at each limit, though other compounds may narrow that range. The dipole is the fall in the work function from the flat terrace's, times the face's area for each period of step and the vacuum's permittivity, and is positive with its positive end outward. Each slab was cut from the bulk crystal with a centre of inversion, so that its two faces are alike, and no atom is held. Lengths are in Å, and atoms are listed from the outermost in. Neighbours are those within 2.80 Å as cut. An atom's move and the mean change in its distances to them are from the slab as cut. Its d centre is the mean energy of its filled d states, relative to the Fermi level.", "known_errors": "This method missed our check against 13 measured step energies, some of which are free energies at high temperature. r²SCAN+rVV10's median error was 17% (PBEsol 11%, LDA 14%, RPBE 41%), within our mark of 20%, but only 61% of clearly different pairs came in the right order, where we asked for 80%. Its eight values on Cu, Ag, Pt and Pb were all within 20%, and two on TiN(100) within 31%. On Nb(110) it was five times the measured value, whose surface probably held oxygen. Its dipoles were 28% under the measured one on Cu(111), and 76% under on Pt(111). In PBEsol tests, steps' energies on Cu(111), Cu(100), Ru(0001), Mo(110) and Ir(111) stayed within ±1.5% in slabs 16 to 24 Å thick. Al's were up to 17% higher at 18 Å than at 24 Å with a denser k-mesh and wider smearing, and their dipoles were up to 3.5 times as large, or of the other sign. From 24 to 36 Å, four of Al's then stayed within ±3%, though their dipoles still moved by 10 to 28%. One on Ir(110) varied by ±9% from 18 to 30 Å, one on Pb(100) by ±10% from 18 to 24 Å, and one on Pb(111) by ±13% from 18 to 36 Å. On wide terraces of Cu and Ag, a k-mesh 1.7 times as dense each way moved them by 1 to 3%. Relaxing in each method moved those on Cu, Ru, Mo and TiN(100) by at most 0.5%. None of 13 steps found a lower structure when shaken in a cell twice as long.", "endings": [{"ending": "the first, in which the atom with fewest neighbours is Si, with 6, and each period has 1 more Si atom than the crystal and its terraces would have", "step_energy_meV_per_period": {"r²SCAN+rVV10": 1265, "PBEsol": 1157, "RPBE": 1009, "LDA": 1196}, "step_energy_meV_per_ang": {"r²SCAN+rVV10": 192.1, "PBEsol": 175.3, "RPBE": 150.4, "LDA": 182.0}, "agreement": "The methods agree on its sign, and their range is 22% of their mean.", "step_energy_at_the_Ni-rich_limit_meV_per_period": {"r²SCAN+rVV10": 1536, "PBEsol": 1495, "RPBE": 1243, "LDA": 1541}, "step_energy_at_the_Si-rich_limit_meV_per_period": {"r²SCAN+rVV10": 993, "PBEsol": 819, "RPBE": 774, "LDA": 851}, "changes_in_PBEsol's_energy_per_period_in_numerical_checks": {"a slab about 13 Å thick in place of 18": "+20 meV (2%)", "a k-mesh about 1.25 times as coarse each way": "+1 meV (0%)", "the two flat slabs of the nearest thicknesses in place of the line through all": "-12 meV (1%)"}, "trial_with_spin": "In r²SCAN+rVV10, on the relaxation's k-mesh and begun with 1 μB on each transition-metal atom, the thinner slab kept no moment over 0.05 μB.", "vicinal_face's_surface_energy_J_per_m2": {"r²SCAN+rVV10": 1.677, "PBEsol": 1.52, "RPBE": 1.175, "LDA": 1.589}, "vicinal_face's_work_function_eV": {"r²SCAN+rVV10": 4.91, "PBEsol": 4.85, "RPBE": 4.72, "LDA": 4.99}, "step_dipole_debye_per_period": {"r²SCAN+rVV10": -0.203, "PBEsol": -0.239, "RPBE": -0.212, "LDA": -0.246}, "change_in_PBEsol's_dipole_on_the_thinner_slab": "-0.048 debye (20%)", "in_PBEsol": {"missing_neighbours_per_period_beyond_the_terraces'": 4.0, "fall_in_the_step's_energy_by_relaxation_meV_per_period": 300, "slab": {"face": "(021)", "atoms": {"Si": 24, "Ni": 11}, "thickness_in_the_terrace's_layers": 5.5, "cell_ang": [[6.603, 0.0, 0.0], [-2.201, 4.922, 0.0], [0.0, 0.0, 25.3]], "upper_face's_atoms_that_lack_neighbours": ["Si at -0.11 4.48 19.19; 6 neighbours; moved by -0.11 +0.05 -0.09; bonds -0.8%", "Si at 1.07 1.85 19.19; 6 neighbours; moved by -0.03 -0.11 -0.09; bonds -0.8%", "Ni at -1.15 2.44 18.60; 6 neighbours; moved by -0.05 -0.02 -0.08; bonds +0.0%; d centre -2.72 eV", "Si at 3.17 2.95 18.25; 8 neighbours; moved by -0.13 +0.00 +0.17; bonds +2.0%", "Si at 4.31 0.40 18.25; 8 neighbours; moved by -0.09 -0.09 +0.17; bonds +2.0%"]}}}, {"ending": "the second, in which the atom with fewest neighbours is Ni, with 4, and each period has 1 fewer Si atom than the crystal and its terraces would have", "step_energy_meV_per_period": {"r²SCAN+rVV10": 1228, "PBEsol": 1247, "RPBE": 798, "LDA": 1328}, "step_energy_meV_per_ang": {"r²SCAN+rVV10": 186.5, "PBEsol": 188.8, "RPBE": 119.0, "LDA": 202.2}, "agreement": "The methods agree on its sign, and their range is 46% of their mean.", "step_energy_at_the_Ni-rich_limit_meV_per_period": {"r²SCAN+rVV10": 956, "PBEsol": 909, "RPBE": 564, "LDA": 983}, "step_energy_at_the_Si-rich_limit_meV_per_period": {"r²SCAN+rVV10": 1499, "PBEsol": 1585, "RPBE": 1032, "LDA": 1673}, "changes_in_PBEsol's_energy_per_period_in_numerical_checks": {"a slab about 13 Å thick in place of 18": "+47 meV (4%)", "a k-mesh about 1.25 times as coarse each way": "+1 meV (0%)", "the two flat slabs of the nearest thicknesses in place of the line through all": "-20 meV (2%)"}, "trial_with_spin": "In r²SCAN+rVV10, on the relaxation's k-mesh and begun with 1 μB on each transition-metal atom, the thinner slab kept no moment over 0.05 μB.", "vicinal_face's_surface_energy_J_per_m2": {"r²SCAN+rVV10": 1.659, "PBEsol": 1.564, "RPBE": 1.074, "LDA": 1.655}, "vicinal_face's_work_function_eV": {"r²SCAN+rVV10": 4.54, "PBEsol": 4.51, "RPBE": 4.32, "LDA": 4.71}, "step_dipole_debye_per_period": {"r²SCAN+rVV10": 0.119, "PBEsol": 0.052, "RPBE": 0.149, "LDA": -0.01}, "change_in_PBEsol's_dipole_on_the_thinner_slab": "-0.050 debye (96%)", "in_PBEsol": {"missing_neighbours_per_period_beyond_the_terraces'": 4.0, "fall_in_the_step's_energy_by_relaxation_meV_per_period": 414, "slab": {"face": "(021)", "atoms": {"Ni": 12, "Si": 22}, "thickness_in_the_terrace's_layers": 6.0, "cell_ang": [[6.603, 0.0, 0.0], [-2.201, 4.922, 0.0], [0.0, 0.0, 25.3]], "upper_face's_atoms_that_lack_neighbours": ["Ni at 0.21 3.05 19.04; 4 neighbours; moved by -0.34 -0.15 -0.24; bonds -4.6%; d centre -2.23 eV", "Si at -1.85 3.76 18.60; 7 neighbours; moved by -0.20 +0.07 -0.08; bonds -0.8%", "Si at -0.64 1.04 18.60; 7 neighbours; moved by -0.09 -0.19 -0.08; bonds -0.8%", "Ni at 3.80 1.70 17.98; 6 neighbours; moved by -0.05 -0.02 -0.10; bonds -1.1%; d centre -2.85 eV", "Si at 1.57 2.13 17.54; 9 neighbours; moved by -0.08 -0.08 +0.06; bonds +0.4%", "Si at 0.44 4.67 17.54; 9 neighbours; moved by -0.11 +0.00 +0.06; bonds +0.4%"]}}}, {"ending": "the third, in which the atom with fewest neighbours is Si, with 4, and each period has no excess of either element", "step_energy_meV_per_period": {"r²SCAN+rVV10": 1571, "PBEsol": 1522, "RPBE": 1220, "LDA": 1569}, "step_energy_meV_per_ang": {"r²SCAN+rVV10": 238.6, "PBEsol": 230.5, "RPBE": 181.9, "LDA": 238.9}, "agreement": "The methods agree on its sign, and their range is 24% of their mean.", "changes_in_PBEsol's_energy_per_period_in_numerical_checks": {"a slab about 13 Å thick in place of 18": "+48 meV (3%)", "a k-mesh about 1.25 times as coarse each way": "+0 meV (0%)", "the two flat slabs of the nearest thicknesses in place of the line through all": "-20 meV (1%)"}, "trial_with_spin": "In r²SCAN+rVV10, on the relaxation's k-mesh and begun with 1 μB on each transition-metal atom, the thinner slab kept no moment over 0.05 μB.", "vicinal_face's_surface_energy_J_per_m2": {"r²SCAN+rVV10": 1.829, "PBEsol": 1.7, "RPBE": 1.276, "LDA": 1.775}, "vicinal_face's_work_function_eV": {"r²SCAN+rVV10": 5.01, "PBEsol": 4.88, "RPBE": 4.72, "LDA": 5.04}, "step_dipole_debye_per_period": {"r²SCAN+rVV10": -0.285, "PBEsol": -0.268, "RPBE": -0.208, "LDA": -0.294}, "change_in_PBEsol's_dipole_on_the_thinner_slab": "+0.025 debye (9%)", "in_PBEsol": {"missing_neighbours_per_period_beyond_the_terraces'": 6.0, "fall_in_the_step's_energy_by_relaxation_meV_per_period": 369, "slab": {"face": "(021)", "atoms": {"Ni": 12, "Si": 24}, "thickness_in_the_terrace's_layers": 6.0, "cell_ang": [[6.603, 0.0, 0.0], [-2.201, 4.922, 0.0], [0.0, 0.0, 26.5]], "upper_face's_atoms_that_lack_neighbours": ["Si at 2.53 3.00 20.22; 4 neighbours; moved by -0.23 +0.30 -0.26; bonds -3.6%", "Ni at 0.34 3.13 19.68; 5 neighbours; moved by -0.21 -0.07 -0.20; bonds -3.2%; d centre -2.56 eV", "Si at -1.84 3.79 19.37; 8 neighbours; moved by -0.18 +0.10 +0.09; bonds +0.6%", "Si at -0.68 1.13 19.26; 7 neighbours; moved by -0.13 -0.10 -0.02; bonds +0.1%", "Ni at 3.74 1.77 18.62; 7 neighbours; moved by -0.11 +0.05 -0.06; bonds -0.3%; d centre -3.09 eV", "Si at 0.47 4.71 18.13; 9 neighbours; moved by -0.08 +0.04 +0.06; bonds +0.4%"]}}}], "terrace's_surface_energy_J_per_m2": {"r²SCAN+rVV10": 1.356, "PBEsol": 1.226, "RPBE": 0.894, "LDA": 1.282}, "terrace's_work_function_eV": {"r²SCAN+rVV10": 4.68, "PBEsol": 4.57, "RPBE": 4.48, "LDA": 4.7}, "crystal's_formation_energy_eV_per_formula_unit": {"r²SCAN+rVV10": -1.09, "PBEsol": -1.35, "RPBE": -0.94, "LDA": -1.38}, "bulk_lattices_ang": {"r²SCAN+rVV10": {"a": 5.376}, "PBEsol": {"a": 5.392}, "RPBE": {"a": 5.476}, "LDA": {"a": 5.363}}, "doubts": ["Some of these results are doubtful; see the notes after them."], "notes_on_the_results": {"doubts": ["Of the second ending: The thinner slab moves PBEsol's dipole of 0.052 debye by 0.050, so the dipoles are only rough."]}, "run_times": ["r²SCAN+rVV10 fit of a bulk lattice, in VASP, 3 runs (1 to 3 atoms): 257 to 470 s each on 16 vCPUs (AMD EPYC).", "PBEsol fit of a bulk lattice, in VASP, 3 runs (1 to 3 atoms): 43 to 123 s each on 16 vCPUs (AMD EPYC).", "RPBE fit of a bulk lattice, in VASP, 3 runs (1 to 3 atoms): 58 to 82 s each on 16 vCPUs (AMD EPYC, Intel Xeon).", "LDA fit of a bulk lattice, in VASP, 3 runs (1 to 3 atoms): 60 to 122 s each on 16 vCPUs (AMD EPYC, Intel Xeon).", "PBEsol relaxation of a slab, in VASP, 3 runs (34 to 36 atoms): 499 to 874 s each on 32 vCPUs (AMD EPYC).", "r²SCAN+rVV10 single point of a slab, in VASP, 3 runs (34 to 36 atoms): 1,210 to 1,816 s each on 32 vCPUs (AMD EPYC, Intel Xeon).", "PBEsol relaxation of a slab, in VASP, 9 runs (9 to 26 atoms): 129 to 945 s each on 16 vCPUs (AMD EPYC).", "r²SCAN+rVV10 single point of a slab, in VASP, 10 runs (9 to 26 atoms): 283 to 1,868 s each on 16 vCPUs (AMD EPYC, Intel Xeon).", "PBEsol single point of a slab, in VASP, 6 runs (34 to 36 atoms): 244 to 1,156 s each on 32 vCPUs (AMD EPYC, Intel Xeon).", "PBEsol single point of a slab, in VASP, 9 runs (9 to 26 atoms): 83 to 629 s each on 16 vCPUs (AMD EPYC, Intel Xeon).", "RPBE single point of a slab, in VASP, 3 runs (34 to 36 atoms): 349 to 902 s each on 32 vCPUs (AMD EPYC, Intel Xeon).", "RPBE single point of a slab, in VASP, 6 runs (9 to 24 atoms): 113 to 579 s each on 16 vCPUs (AMD EPYC, Intel Xeon).", "LDA single point of a slab, in VASP, 3 runs (34 to 36 atoms): 530 to 790 s each on 32 vCPUs (AMD EPYC).", "LDA single point of a slab, in VASP, 6 runs (9 to 24 atoms): 104 to 566 s each on 16 vCPUs (AMD EPYC)."]}